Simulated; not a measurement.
{"what": "the Cl 2p, Si 2p and O 1s XPS lines at a defect", "defect": "a dangling bond on Si, backed by two Si and one Ge", "passivant": "Cl", "place": "0.5 Å into the Si₀.₇₅Ge₀.₂₅ from interface 1, the upper (001) face of Si₀.₇₅Ge₀.₂₅ under SiO₂", "stack": "HfO₂/SiO₂ on Si₀.₇₅Ge₀.₂₅(001)", "series": ["XPS lines: Cl on the dangling bonds in a stack of HfO₂/SiO₂ on Si₀.₇₅Ge₀.₂₅(001)"], "model": "The clean cell has 289 atoms and is 10.9 × 10.9 Å in the plane. It repeats 16 Å of Si₀.₇₅Ge₀.₂₅, 6 Å of amorphous SiO₂, 10 Å of amorphous HfO₂ and 6 Å of amorphous SiO₂, with no vacuum. The cell is a periodic stack of 16 Å of Si₀.₇₅Ge₀.₂₅(001), at Si's r²SCAN lattice in the plane, and 10 Å of amorphous HfO₂, of about 9.5 g/cm³, with 6 Å of amorphous SiO₂ between them on each side. The alloy is ordered, and its outermost plane on each face is all Si. The channel's two faces have 24 Si–O and 4 Si–H bonds, and 2 Si–Si between their own atoms. The film has just enough oxygen to close every shell. The learned potentials NEP89 and PET-MAD melted the film and cooled it over about 160 ps, with restraints that kept the faces' chosen bonds, the layers and a small dipole, and kept it from crystallising. It was chosen from several such quenches for a clean gap and a weak field in the channel, in r²SCAN, as HfO₂/SiO₂ on Si(001), whose elements were then changed. r²SCAN made and undid 12 defects in it, to let it settle, and relaxed its atoms and its period. A real interface has many local structures, and this is only one model.", "method": "XPS binding energies by ΔSCF in VASP 6.6.1, with plane waves to 420 eV and PAW potentials, in the screened hybrid HSE06, the meta-GGA r²SCAN and the GGA PBEsol, each self-consistent. A binding energy is the total energy with one core electron taken from one atom, less the ground state's, with the atoms held. The valence electrons relax about the hole. The hole is spherical and has no spin, and the other core electrons are frozen, so there are no multiplets, spin–orbit splittings, satellites or widths. The structures were relaxed beforehand in our DFT code's HSE06. The runs have the one k-point (¼, ¼, ¼). The electron leaves the cell, and the hole's periodic images are removed by this study's own solution of Komsa and Pasquarello's model, with the layers' calculated optical permittivities. That leaves a lone hole at its nearest interface, with the thick layer on each side going on for ever, and with any layer of under 8.5 Å between them as it is. No layer has free carriers. The defect has the lowest form that a search found near its site, from starts that were built by rule or proposed by learned potentials. It's named as it was built, and its bonds show what it became. Only a few of the added and near atoms have a hole. Most near ones were picked for a bond to an added atom or for the largest change of their potential in our DFT code, so they aren't typical. Each charge has the spin that a search for lower electronic states found in our DFT code, and keeps it with the hole. Of the charges that stayed at the defect, those given are up to three that HSE06 has lowest as the Fermi level crosses the gap of Si₀.₇₅Ge₀.₂₅, with the one at its top, and the neutral one of a bare O vacancy. None under −4 was tried, and those over +4 only for some impurities and added protons. The defect's own images are removed by that model too, with static permittivities, and its cell is lined up with the clean stack at the far atoms. The PAW files are Cl_GW, Ge_d_GW, H, Hf_sv_GW, O and Si_GW. VASP's warning from BRMIX comes once, as a charged cell's run starts from neutral atoms' densities, and is harmless there. Where mixing didn't settle, a run went on by direct minimisation, and any error from FEXCP is that first try's.", "known_errors": "Against measurements, this study's HSE06 values (r²SCAN's at metals) were off on average by 0.32 eV (28.4%) in 55 shifts of atoms at interfaces or defects (with the right sign in 50 of the 51 of 0.3 eV or more), 0.33 eV (12.1%) in 16 shifts between layers (with the right sign in 16 of the 16 of 0.3 eV or more) and 0.42 eV (42% of a typical shift of 1 eV) in 38 lines counted from another element's or from a metal's Fermi level. Our marks are 25% with nine right signs in ten for each of the first two groups, and 0.5 eV for the third. By those, the first misses. Without GeO₂'s values, whose miss led us to change Ge's PAW file, the first group was 0.29 eV (26.6%) off, and the first misses. 49 more measured values have no calculated one. A measured peak's assignment to a bonding is itself often inferred, and some were measured on another shell, as Ga's and Ge's 3d. Of the shifts in the first two groups, Si's 36 were 0.20 eV (10.8%) off; O's 12 were 0.50 eV (32.1%) off. As a test of the frozen core, HSE06's shifts between gas molecules were set against all-electron ΔSCF in PySCF: Cl 2p was, on average over 2 shifts, 0.04 eV (4%) too large; Si 2p was, on average over 5 shifts, 0.26 eV (12%) too large; O 1s was, on average over 15 shifts, 0.02 eV (1%) off. In r²SCAN, a cell of twice the area moved six shifts in three clean stacks by up to 0.04 eV (4% of a shift of 1 eV), and a 4 × 4 mesh of k-points by up to 0.01. A shift between two layers includes this model's interface dipole. Its error can only be judged from the band offsets, which have the functional's own error too. In our DFT code's HSE06 its barrier for holes from amorphous HfO₂ into amorphous SiO₂, as a mean over its interfaces, is 0.54 eV (53%) under the median of 2 laboratories' measurements. Over this study's defects the size checks average 0.02, 0.03 and 0.07 eV at charges 0, ±1 and ±2 (about 9, 3 and 6% of the initial-state changes), though far-reaching forms have none. At ±3 and ±4, where few have one, the correction for the defect's images averages 0.4 eV (25%). No higher charge has one, so those are the least sure. ", "notes": ["A hole and its periodic images can pull an empty level under the filled ones, and the lowest state then has electrons in that level, which sudden photoemission need not put there. Where that happened or was likely, or the run didn't settle, the value is instead that of the state which direct minimisation reaches from the ground state's orbitals, with no empty bands, of which VASP warns. That is so in r²SCAN and PBEsol for O212 in the clean stack, O247 in the clean stack, O142 in the clean stack, O201 in the clean stack and O201 in charge 0."], "conventions": "A shift is positive where the binding energy is higher, and counts from a layer's mean line in the clean stack: Si 2p from that of the Si₀.₇₅Ge₀.₂₅ and O 1s from that of the amorphous SiO₂ between interfaces 1 and 2. A mean line is that of the layer's regular inner atoms, with their mean initial state and the mean screening of up to three of them. A shift's initial-state part is that of the core's Kohn–Sham level in the ground state, and its final-state part is the rest, which comes from how the hole is screened. Each binding energy is calculated as a difference from the same line in a gas, and put on an absolute scale by the measured Cl 2p₃/₂ at 207.22 eV in HCl (as given in Jolly, Lawrence Berkeley Laboratory report LBL-2565, 1974, on an old scale that is probably about 0.2 eV low), Si 2p at 107.3 eV in SiH₄ (as given in Ozaki, arXiv:1607.05544, 2016) and O 1s at 539.9 eV in H₂O (as given in Huang, J. Chem. Theory Comput., 20, 7990, 2024). A shift uses no measured value. The valence edge of Si₀.₇₅Ge₀.₂₅ is its bulk's, at the layer's middle in the clean stack, in each functional's own bands, and a crystal's includes spin–orbit coupling. Its distance from this cell's last filled level is our DFT code's, with r²SCAN's for PBEsol. A measurement from the Fermi level is higher by that level's height over the edge. An IAO charge is an atom's charge in our DFT code's intrinsic atomic orbitals, in HSE06, without the hole. Atoms keep their numbers in the clean stack. A depth counts from the plane that divides two layers, which an interface's own atoms can lie on either side of. Interface 1 is the upper (001) face of Si₀.₇₅Ge₀.₂₅ under SiO₂. Interface 2 is the first interface of SiO₂ with HfO₂. Interface 3 is the second interface of SiO₂ with HfO₂. Interface 4 is the lower (001) face of Si₀.₇₅Ge₀.₂₅ under SiO₂. Added atoms follow the last. A change is an atom's binding energy with the defect, less its own in the clean stack. Places in Å count from the defect's centre, with z across the layers.", "mean_lines_of_the_clean_stack": [{"line": "Si 2p", "layer": "Si₀.₇₅Ge₀.₂₅", "inner_atoms": 48, "of_which_a_hole_counts_in_the_mean": 1, "shift_eV": "the zero", "Si 2p binding energy from the valence edge of Si₀.₇₅Ge₀.₂₅, eV": {"HSE06": 99.41, "r²SCAN": 99.54, "PBEsol": 99.83}, "standard_deviation_of_their_initial_state_shifts_in_PBEsol_eV": 0.08, "slope_of_the_layer's_initial_state_shifts_along_z_in_PBEsol_eV_per_nm": 0.04, "part of the line that is screening by the other layers, in the continuum model, eV": 0.02}, {"line": "Si 2p", "layer": "amorphous SiO₂ between interfaces 1 and 2", "inner_atoms": 9, "of_which_a_hole_counts_in_the_mean": 3, "shift_eV": {"HSE06": 3.74, "r²SCAN": 3.82, "PBEsol": 3.44}, "Si 2p binding energy from the valence edge of Si₀.₇₅Ge₀.₂₅, eV": {"HSE06": 103.14, "r²SCAN": 103.36, "PBEsol": 103.27}, "standard_deviation_of_their_initial_state_shifts_in_PBEsol_eV": 0.21, "slope_of_the_layer's_initial_state_shifts_along_z_in_PBEsol_eV_per_nm": -0.34, "part of the line that is screening by the other layers, in the continuum model, eV": -0.55}, {"line": "O 1s", "layer": "amorphous SiO₂ between interfaces 1 and 2", "inner_atoms": 14, "of_which_a_hole_counts_in_the_mean": 3, "shift_eV": "the zero", "O 1s binding energy from the valence edge of Si₀.₇₅Ge₀.₂₅, eV": {"HSE06": 532.23, "r²SCAN": 532.53, "PBEsol": 532.67}, "standard_deviation_of_their_initial_state_shifts_in_PBEsol_eV": 0.16, "slope_of_the_layer's_initial_state_shifts_along_z_in_PBEsol_eV_per_nm": -0.34, "part of the line that is screening by the other layers, in the continuum model, eV": -0.55}, {"line": "O 1s", "layer": "amorphous HfO₂", "inner_atoms": 27, "of_which_a_hole_counts_in_the_mean": 3, "shift_eV": {"HSE06": -1.34, "r²SCAN": -1.39, "PBEsol": -1.31}, "O 1s binding energy from the valence edge of Si₀.₇₅Ge₀.₂₅, eV": {"HSE06": 530.89, "r²SCAN": 531.14, "PBEsol": 531.36}, "standard_deviation_of_their_initial_state_shifts_in_PBEsol_eV": 0.23, "slope_of_the_layer's_initial_state_shifts_along_z_in_PBEsol_eV_per_nm": 0.02, "part of the line that is screening by the other layers, in the continuum model, eV": 0.01}, {"line": "Si 2p", "layer": "amorphous SiO₂ between interfaces 3 and 4", "inner_atoms": 8, "of_which_a_hole_counts_in_the_mean": 3, "shift_eV": {"HSE06": 3.93, "r²SCAN": 4.02, "PBEsol": 3.61}, "Si 2p binding energy from the valence edge of Si₀.₇₅Ge₀.₂₅, eV": {"HSE06": 103.34, "r²SCAN": 103.55, "PBEsol": 103.44}, "standard_deviation_of_their_initial_state_shifts_in_PBEsol_eV": 0.53, "slope_of_the_layer's_initial_state_shifts_along_z_in_PBEsol_eV_per_nm": -0.11, "part of the line that is screening by the other layers, in the continuum model, eV": -0.56}, {"line": "O 1s", "layer": "amorphous SiO₂ between interfaces 3 and 4", "inner_atoms": 16, "of_which_a_hole_counts_in_the_mean": 3, "shift_eV": {"HSE06": 0.05, "r²SCAN": 0.04, "PBEsol": 0.03}, "O 1s binding energy from the valence edge of Si₀.₇₅Ge₀.₂₅, eV": {"HSE06": 532.28, "r²SCAN": 532.57, "PBEsol": 532.7}, "standard_deviation_of_their_initial_state_shifts_in_PBEsol_eV": 0.33, "slope_of_the_layer's_initial_state_shifts_along_z_in_PBEsol_eV_per_nm": -0.11, "part of the line that is screening by the other layers, in the continuum model, eV": -0.55}], "the_same_atoms_in_the_clean_stack": [{"atom": "Si93", "place": "0.5 Å into the Si₀.₇₅Ge₀.₂₅ from interface 1", "bonds_angstrom": {"H104": 1.491, "Si82": 2.362, "Ge87": 2.412, "Si92": 2.435}, "iao_charge": 0.09, "Si 2p shift, eV": {"HSE06": 0.24, "r²SCAN": 0.24, "PBEsol": 0.17}, "parts_of_PBEsol's_shift_eV": {"initial_state": -0.01, "final_state": 0.18}}, {"atom": "O201", "place": "2.0 Å into the amorphous SiO₂ from interface 2", "bonds_angstrom": {"Si138": 1.635, "Hf140": 1.958}, "bond_angles_degrees": [128], "iao_charge": -0.84, "O 1s shift, eV": {"HSE06": -0.65, "r²SCAN": -0.7, "PBEsol": -0.65}, "parts_of_PBEsol's_shift_eV": {"initial_state": -0.14, "final_state": -0.51}}], "with_the_defect": [{"charge": "0", "net_spin_moment_mu_B": 0, "Fermi levels at which our DFT code's HSE06 has it lowest of the charges that stayed at the defect, in eV over the valence edge of Si₀.₇₅Ge₀.₂₅ where that layer comes nearest, in a gap of 0.91 eV": [0.0, 0.91], "place": "0.5 Å into the amorphous SiO₂ from interface 1", "new_bonds_angstrom": {"Si93–Cl290": 2.07}, "atoms_with_a_hole": [{"atom": "Cl290", "which": "added", "place": "1.5 Å into the amorphous SiO₂ from interface 1", "bonds_angstrom": {"Si93": 2.068}, "iao_charge": -0.28, "Cl 2p₃/₂ binding energy from the valence edge of Si₀.₇₅Ge₀.₂₅, eV": {"HSE06": 198.67, "r²SCAN": 198.94, "PBEsol": 199.03}}, {"atom": "Si93", "which": "bonded to the added Cl", "place": "0.5 Å into the Si₀.₇₅Ge₀.₂₅ from interface 1", "bonds_angstrom": {"Cl290": 2.068, "Si82": 2.361, "Ge87": 2.409, "Si92": 2.433}, "iao_charge": 0.31, "Si 2p shift, eV": {"HSE06": 0.97, "r²SCAN": 0.95, "PBEsol": 0.84}, "parts_of_PBEsol's_shift_eV": {"initial_state": 0.67, "final_state": 0.17}, "change_eV": {"HSE06": 0.73, "r²SCAN": 0.71, "PBEsol": 0.67}, "parts_of_PBEsol's_change_eV": {"initial_state": 0.69, "final_state": -0.02}}, {"atom": "O201", "which": "4.2 Å from the defect's centre", "place": "2.0 Å into the amorphous SiO₂ from interface 2", "bonds_angstrom": {"Si138": 1.633, "Hf140": 1.955}, "bond_angles_degrees": [128], "iao_charge": -0.83, "O 1s shift, eV": {"HSE06": -0.75, "r²SCAN": -0.79, "PBEsol": -0.74}, "parts_of_PBEsol's_shift_eV": {"initial_state": -0.18, "final_state": -0.56}, "change_eV": {"HSE06": -0.11, "r²SCAN": -0.1, "PBEsol": -0.09}, "parts_of_PBEsol's_change_eV": {"initial_state": -0.04, "final_state": -0.05}}], "near_atoms_angstrom": {"Si93": [-0.13, -0.26, -0.99], "Cl290": [0.13, 0.26, 0.99], "Si92": [-1.93, -1.9, -1.0], "Si82": [-0.88, 1.58, -2.27], "Ge87": [1.88, -1.13, -1.98], "O103": [-2.68, -1.98, 0.48], "Si90": [-2.52, 2.75, -1.09], "O105": [3.03, 2.45, 0.34], "O214": [-3.2, -0.37, 2.51], "O289": [2.35, 1.77, 2.83], "O120": [-2.49, 2.16, 2.43], "O201": [1.52, -0.55, 3.84], "Ge79": [0.51, -2.46, -3.58], "O220": [1.33, 3.79, 1.74], "Si84": [-0.93, -3.75, -2.14], "Si251": [2.72, 2.97, 1.84], "Ge74": [-2.21, 0.35, -3.83], "Si83": [-3.53, -1.05, -2.46], "Si138": [2.39, 0.81, 4.11]}, "PBEsol's initial-state changes of the near atoms' lines, with no hole, eV": {"Si93 2p": 0.69, "Si92 2p": -0.02, "Si82 2p": 0.0, "Ge87 2p": 0.01, "O103 1s": 0.02, "Si90 2p": 0.03, "O105 1s": -0.02, "O214 1s": -0.03, "O289 1s": -0.05, "O120 1s": -0.05, "O201 1s": -0.04, "Ge79 2p": 0.03, "O220 1s": -0.03, "Si84 2p": 0.02, "Si251 2p": -0.03, "Ge74 2p": 0.02, "Si83 2p": 0.01, "Si138 2p": -0.04}}], "agreement_of_the_functionals_on_the_changes": {"margin": 0.1, "all methods": {"on_each_atom's_sign": {"agree": 1, "disagree": 0, "too_close_to_tell": 1}, "on_each_pair's_order": {"agree": 1, "disagree": 0}}, "r²SCAN against HSE06": {"on_each_atom's_sign": {"agree": 1, "disagree": 0, "too_close_to_tell": 1}, "on_each_pair's_order": {"agree": 1, "disagree": 0}, "mean_difference": -0.005, "mean_absolute_difference_as_percent_of_the_mean_size": 3.6, "mean_absolute_difference_in_changes_between_atoms_as_percent_of_their_mean_size": 3.6}, "PBEsol against HSE06": {"on_each_atom's_sign": {"agree": 1, "disagree": 0, "too_close_to_tell": 1}, "on_each_pair's_order": {"agree": 1, "disagree": 0}, "mean_difference": -0.02, "mean_absolute_difference_as_percent_of_the_mean_size": 9.5, "mean_absolute_difference_in_changes_between_atoms_as_percent_of_their_mean_size": 9.5}}, "median minutes for one hole on 32 CPUs, with each functional starting from the last one's orbitals": {"PBEsol": 14.1, "r²SCAN": 11.7, "HSE06": 77.1}, "run_times": ["single points of the ground state in VASP, in PBEsol, then r²SCAN, then HSE06, 2 runs (289 atoms): 5,301 to 6,424 s each on 32 vCPUs (AMD EPYC, Intel Xeon).", "single points with a core hole in VASP, in PBEsol, then r²SCAN, then HSE06, 21 runs (289 atoms): 3,864 to 12,941 s each on 32 vCPUs (AMD EPYC, Intel Xeon).", "single points with a core hole and no empty bands in VASP, from PBEsol's ground state, in PBEsol, then r²SCAN, 5 runs (289 atoms): 1,283 to 3,064 s each on 32 vCPUs (AMD EPYC, Intel Xeon)."]}